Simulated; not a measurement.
{"formula": "ZrNb2Mn3", "space_group": "P4/mmm", "property": "Bader charges", "method": {"name": "r²SCAN, with Bader's analysis of the density", "program": "our DFT code", "known_error": "In our tests on over 100 crystals, our DFT code's and VASP's mean charges of an element differed by 0.01 e in the median, and by about 0.3 e at most, in perchlorates, where our DFT code's match a calculation with all the electrons."}, "notes": ["Sites are numbered by element in the order of the structure's list, and are given only where an element's atoms differ by 0.05 e or more.", "A Bader charge is not an oxidation state: in a salt it's usually smaller, and in an alloy it also counts how the atoms share the space.", "Our own script averages the atoms' charges, and gives any maximum of the density on a bond between two like atoms of a non-metal or metalloid to those atoms.", "Electrons between the atoms, as in an electride, count as an atom's unless the density has a maximum there.", "The remaining notes are on the crystal's structure and ground state.", "r²SCAN can give a metal moments that are too large, or that the real one lacks, and can choose the wrong order.", "r²SCAN's large moments on Mn made several metals' volumes over 5% too large in our tests."], "caution": "The crystal's structure or ground state is in some doubt; see the notes after the results.", "structure": {"cell": {"a": 3.177, "c": 9.89}, "sites": [["Zr", "1a", 0, 0, 0], ["Nb", "2g", 0, 0, 0.3412], ["Mn", "1d", 0.5, 0.5, 0.5], ["Mn", "2h", 0.5, 0.5, 0.1978]], "relaxed_in": "r²SCAN", "starting_structure": "a calculated one from the Alexandria database"}, "values": {"mean_charges_e": {"Zr": 0.97, "Nb": 0.44, "Mn": -0.61}, "charges_of_unlike_sites_e": {"Mn1": -0.45, "Mn2": -0.69}, "mean_basin_volumes_Å3": {"Zr": 17.4, "Nb": 16.4, "Mn": 16.5}}, "ground_state": {"method": "r²SCAN", "program": "our DFT code", "energy_above_hull_meV_per_atom": 148, "magnetic_order": "ferrimagnetic", "kind_of_order_is_decided_in_this_method": false}, "notes_on_the_results": {"notes": ["The remaining notes are on the crystal's structure and ground state.", "The magnetic order is undecided, since the lowest states are too close to rank with confidence."]}, "run_times": {"this_property": ["Our DFT code, r²SCAN single point with Bader charges (6 atoms, 864 k-points, spin-polarised): 61 s on 4 vCPUs (AMD EPYC)."]}}